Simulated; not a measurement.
{"formula": "MnRu5Si4", "space_group": "P4/mmm", "property": "orbital make-up of the electronic states", "method": {"name": "r²SCAN, with Löwdin's projections of the states", "program": "our DFT code", "known_error": "In our tests on 61 crystals, our DFT code and VASP agreed within 0.05 eV on a centre and 1 point on a share nine times in ten, but another choice of orbitals often changes a share by 10 to 60% of itself, and typically moves a centre by 0.1 eV, or by 0.3 for an early metal's d and 0.7 for a metal's p."}, "notes": ["Our DFT code projects the states on free atoms' orbitals, made orthogonal by Löwdin's method, and our own script averages over energy, so counts and shares are approximate.", "A shell's centre is the mean energy of the middle 80% of its filled states, over all its element's atoms, and its marks are the means around their 10% and 90% points. Its count includes its share of the bonds, so a formally empty shell has one too.", "Energies are from the Fermi level, and states are counted down to −12 eV, or −17 for Si 3p. A shell may have gaps between its marks, so its centre is a mean and needn't be a level. Weight in a distant band can pull a mark far out, and the centre too.", "Densities of states are of both spins, and are converged to about 5%, except beside narrow peaks and in dips. Those at the Fermi level are averaged over about 0.1 eV, so beside a steep edge they take in its tail.", "The rest of the states lies in shells that aren't named, such as most elements' outer s, or in no orbital, as between the atoms. Most metals' empty p shells aren't projected on, so their neighbours' counts and shares take in part of that weight.", "The remaining notes are on the crystal's structure and ground state.", "r²SCAN can give a metal moments that are too large, or that the real one lacks, and can choose the wrong order."], "caution": "The crystal's structure or ground state is in some doubt; see the notes after the results.", "structure": {"cell": {"a": 2.916, "c": 14.809}, "sites": [["Mn", "1a", 0, 0, 0], ["Ru", "1d", 0.5, 0.5, 0.5], ["Ru", "2h", 0.5, 0.5, 0.112], ["Ru", "2h", 0.5, 0.5, 0.3051], ["Si", "2g", 0, 0, 0.201], ["Si", "2g", 0, 0, 0.4007]], "relaxed_in": "r²SCAN", "starting_structure": "a calculated one from the Alexandria database"}, "values": {"filled_shells": {"Mn 3d": {"electrons_per_atom": 5.5, "centre_eV": -2.86, "lower_mark_eV": -4.7, "upper_mark_eV": -1.0}, "Ru 4d": {"electrons_per_atom": 7.6, "centre_eV": -3.11, "lower_mark_eV": -6.5, "upper_mark_eV": -1.0}, "Si 3p": {"electrons_per_atom": 2.6, "centre_eV": -5.18, "lower_mark_eV": -8.8, "upper_mark_eV": -1.8}}, "states_at_the_fermi_level_per_eV_per_atom": 0.28, "mean_states_per_eV_per_atom_in_ranges_from_the_fermi_level": {"−1.5 to 0 eV": 0.63, "−0.3 to 0 eV": 0.32, "0 to 0.3 eV": 0.25, "0 to 1.5 eV": 0.35}, "shares_at_the_fermi_level_percent": {"Ru 4d": 57, "Mn 3d": 15, "Si 3p": 11, "the rest": 17}, "states_at_the_fermi_level_per_eV_per_atom_of_its_element": {"Mn 3d": 0.43, "Ru 4d": 0.32, "Si 3p": 0.079}}, "ground_state": {"method": "r²SCAN", "program": "our DFT code", "energy_above_hull_meV_per_atom": 36, "magnetic_order": "antiferromagnetic"}, "notes_on_the_results": {"notes": ["Within 1.5 eV of the Fermi level the density of states, per eV and atom and averaged over about 0.1 eV, is highest (1.02) at the lower end of that range. Within 1.5 eV of the Fermi level it is lowest (0.18) at +0.80 eV.", "The remaining notes are on the crystal's structure and ground state.", "In its magnetic order, a distortion shifts atoms by up to 0.02 Å, which is averaged out in the structure that is given."]}, "run_times": {"this_property": ["Our DFT code, r²SCAN single point with density of states (40 atoms, 405 k-points, 2,048-point k-mesh for the density of states, spin-polarised): 18 min on 16 vCPUs (AMD EPYC)."]}}